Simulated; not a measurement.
{"formula": "MgF2", "space_group": "P4_2/mnm", "property": "the volume at which its energy is least, and the bulk modulus", "method": {"name": "AFQMC on the volume, starting from the crystal as relaxed in r²SCAN", "program": "Our DFT code; VASP 6.6.1", "by_quantity": ["bulk modulus: AFQMC, under hydrostatic pressure; in a supercell of 12 atoms, carried to the infinite crystal by the RPA", "volume: AFQMC; in a supercell of 12 atoms, carried to the infinite crystal by the RPA"], "in_general": "Auxiliary-field quantum Monte Carlo (AFQMC), without a constraint, in a supercell of up to 168 electrons, carried to the infinite crystal by Hartree–Fock and the random-phase approximation (RPA). It takes three volumes, without vibrations. For twelve simple crystals its volumes lay 0.9% above the measurements in Goldzak et al. (2022) on average, and r²SCAN's 1.2%. Its bulk moduli missed by 2% (at most 8%), and r²SCAN's by 3%. Our DFT code does the random walk, with harder atomic datasets than a ground state's, at their own cutoff. VASP gives Hartree–Fock and the RPA. Our own scripts choose the supercells, extrapolate in the basis and the k-mesh, and add the parts.", "caveats": ["Our DFT code calculated the energy by auxiliary-field quantum Monte Carlo (AFQMC) at 9.81, 10.85 and 11.99 Å³ per atom, in a supercell of 12 atoms at one k-point, with a basis made from PBEsol's orbitals. VASP carried it to the infinite crystal by the random-phase approximation (RPA) on Hartree–Fock orbitals. The cell's shape changes as it does under a slight pressure in r²SCAN. At each volume, r²SCAN relaxed the atoms.", "The errors are judged from the walk's noise, and from our tests on other crystals against measurements and in larger supercells."]}, "notes": ["Our DFT code calculated the energy by auxiliary-field quantum Monte Carlo (AFQMC) at 9.81, 10.85 and 11.99 Å³ per atom, in a supercell of 12 atoms at one k-point, with a basis made from PBEsol's orbitals. VASP carried it to the infinite crystal by the random-phase approximation (RPA) on Hartree–Fock orbitals. The cell's shape changes as it does under a slight pressure in r²SCAN. At each volume, r²SCAN relaxed the atoms.", "The errors are judged from the walk's noise, and from our tests on other crystals against measurements and in larger supercells. The curve's shape is r²SCAN's: the volume takes only its slope from AFQMC, and the bulk modulus its curvature too."], "structure": {"cell": {"a": 4.622, "c": 3.047}, "sites": [["Mg", "2a", 0, 0, 0], ["F", "4f", 0.3029, 0.3029, 0]], "relaxed_in": "r²SCAN", "starting_structure": "a measured one from the Crystallography Open Database"}, "values": {"volume_by_AFQMC_in_Å³_per_atom": 10.9, "correction_by_AFQMC_to_the_volume_in_%": 0.5, "bulk_modulus_by_AFQMC_in_GPa": 100}, "notes_on_the_results": {"notes": ["Volume by AFQMC: 10.90 ± 0.12 Å³ per atom, with the atoms at rest, which is 0.5% larger than r²SCAN's 10.85. The difference is no more than the error, so it doesn't settle which volume is the larger.", "Bulk modulus by AFQMC: 100 ± 8 GPa, at that volume. On the same path r²SCAN gives 104 GPa, at its own volume.", "From the smallest volume to the largest, AFQMC's energy changes by −13 meV per atom, and r²SCAN's by −6. Of AFQMC's, Hartree–Fock gives 5, the RPA's correlation 5 and the walk −23.", "Found in the same way, and set against r²SCAN's, the volume with Hartree–Fock alone is about 1% smaller, and with the RPA on Hartree–Fock orbitals it is about 1% smaller."], "on_the_method": {"uncertainty_of_the_calculation": {"bulk modulus": "8 GPa", "volume": "0.12 Å³ per atom"}}}, "run_times": {"this_calculation": ["Our DFT code, PBEsol ground state (6 atoms, 36 k-points): 1 s on 4 vCPUs (Intel Xeon).", "Our DFT code, r²SCAN relaxation in a fixed cell, 5 runs (6 atoms, 588 k-points): from 5 s (1 step) to 9 s (3 steps) on 4 vCPUs (Intel Xeon), summing to 39 s.", "Our DFT code, free-projection AFQMC energy with its PBEsol orbitals, 3 runs (12 atoms, 1 k-point, 64 correlated electrons, 208 orbitals): from 13 min to 23 min (both of those: statistical error of 0.6 meV per atom) on 32 vCPUs (Intel Xeon), summing to 55 min."]}}